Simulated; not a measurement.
{"formula": "Mn2FeGe5", "space_group": "P-4n2", "property": "magnetic ground state among collinear orders", "method": {"name": "r²SCAN", "program": "dft", "known_error": "On metals of V to Ni other than oxides and halides in our tests, it told rightly whether a magnet has a net moment or is an antiferromagnet in 82 of 96, made strong magnets' net moments 14% too large on average, and gave moments to 13 of 22 that have no magnetic order. Its competing phases and elements may have used one too. Put on one zero, their energies agreed within 0.13 meV per atom in nine of ten, but about one magnetic run in fifty ended in another state."}, "notes": ["The moments are spins alone, and a site's is that within a sphere whose radius is about 0.4 of its atom's shortest bond.", "A label such as Mn1 counts that element's sites, in the structure's order.", "The polarisation is averaged over about 0.1 eV, and is negative since it favours the spin of the negative moments.", "r²SCAN puts the magnetic metals Cr, Fe and Co too low in energy beside many of their compounds, so one that has been made can seem unstable, most of all where that element is among its competing phases.", "r²SCAN can give a metal moments that are too large, or that the real one lacks, and can choose the wrong order."], "caution": "Some of these results are doubtful; see the notes after them.", "values": {"magnetic_order": "ferrimagnetic", "kind_of_order_is_decided_in_this_method": true, "net_moment_μB_per_formula_unit": 0.0, "site_moments_μB": {"Mn1": 2.18, "Mn2": -2.72, "Mn3": 2.39, "Fe": -2.05, "Ge1": -0.03}, "spin_polarisation_at_fermi_level_percent": -51, "whole_band_gap_of_the_insulating_spin_eV": 0.27, "list_of_orders": [{"order": "the ground state's order (spins opposed in all of the Mn2–Mn3 pairs at 3.09 Å, all of the Fe–Mn3 pairs at 3.11 Å and all of the Fe–Mn1 pairs at 3.12 Å)", "energy_meV_per_magnetic_atom": -160}, {"order": "spins opposed in all of the Mn2–Mn3 pairs at 3.09 Å, all of the Fe–Mn3 pairs at 3.11 Å and 3/4 of the Fe–Mn1 pairs at 3.12 Å", "energy_meV_per_magnetic_atom": -115}, {"order": "spins opposed in all of the Mn2–Mn3 pairs at 3.09 Å, all of the Fe–Mn3 pairs at 3.11 Å and none of the Fe–Mn1 pairs at 3.12 Å", "energy_meV_per_magnetic_atom": -74}, {"order": "Fe opposed to Mn (spins opposed in none of the Mn2–Mn3 pairs at 3.09 Å, all of the Fe–Mn3 pairs at 3.11 Å and all of the Fe–Mn1 pairs at 3.12 Å)", "energy_meV_per_magnetic_atom": -14.3}, {"order": "parallel spins", "energy_meV_per_magnetic_atom": 0}]}, "structure": {"cell": {"a": 5.753, "c": 13.987}, "sites": [["Mn", "2a", 0, 0, 0], ["Mn", "2c", 0, 0.5, 0.25], ["Mn", "4e", 0, 0, 0.33], ["Fe", "4h", 0, 0.5, 0.5865], ["Ge", "4f", 0.3241, 0.1759, 0.25], ["Ge", "8i", 0.1604, 0.2704, 0.4485], ["Ge", "8i", 0.1638, 0.8041, 0.1507]], "relaxed_in": "r²SCAN", "starting_structure": "a calculated one from the Materials Project"}, "ground_state": {"method": "r²SCAN", "program": "dft", "energy_above_hull_meV_per_atom": 165}, "notes_on_the_results": {"notes": ["By their coarse meshes of k-points, the list's energies can be several meV off.", "Spins are opposed in all of the Mn2–Mn3 pairs at 3.09 Å and in all of the Fe–Mn3 pairs at 3.11 Å.", "This is the lowest state found from 87 collinear starts. The list's distances and energies, per Mn or Fe atom, are from rougher runs with fewer k-points, on one structure close to the final one. With the two compared states relaxed and with the full k-points, this state lies 133 meV per Mn or Fe atom below parallel spins. The list leaves out further states, from −65 up.", "It is a half-metal, with its gap in the spin of the positive moments. The polarisation's average reaches an edge of that gap, so the polarisation isn't a half-metal's 100% in the other spin, and the crystal may only be near one."]}}